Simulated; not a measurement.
{"formula": "CaCrGe3", "space_group": "P6_3/mmc", "property": "relaxed structure and formation energy", "method": {"name": "r²SCAN", "program": "dft", "known_error": "On magnetic metals in our tests, it missed measured formation enthalpies by 0.08 eV per atom and volumes by 2% on average. Its competing phases and elements may have used any of our builds. Put on one zero, their energies agreed within 0.13 meV per atom in nine of ten, but about one magnetic run in fifty ended in another state."}, "notes": ["A learned potential took the relaxation's first steps, and DFT finished it. No distortion of lower symmetry was looked for, except any that an order of spins or orbitals brings, so the crystal may be unstable against one.", "The hull is built from a list of measured and predicted phases of these elements, in the same method. Most of those were relaxed by a learned potential and then loosely by DFT, which in a few left the potential's cell as it was.", "In our tests the cohesive energies of 22 transition metals missed by 0.4 eV per atom on average, and a compound carries its elements' errors in proportion.", "The states at the Fermi level are averaged over about 0.1 eV.", "Our list of phases has no other structure of this formula, so none was compared.", "r²SCAN puts the magnetic metals Cr, Fe and Co too low in energy beside many of their compounds, so one that has been made can seem unstable, most of all where that element is among its competing phases. In our tests, the formation energies of CoSb, Co₂P, Zr₂Co, HfCo₂, FeGe, FeSi and Cr₃Si lay about 0.1 to 0.2 eV per atom above measured ones, but those of Pt's alloys with Cr or Fe (CrPt₃, FePt, FePt₃ and Fe₃Pt) lay about as far below.", "r²SCAN can give a metal moments that are too large, or that the real one lacks, and can choose the wrong order."], "structure": {"cell": {"a": 6.145, "c": 5.761}, "sites": [["Ca", "2c", "1/3", "2/3", 0.25], ["Cr", "2a", 0, 0, 0], ["Ge", "6h", 0.8034, 0.6068, 0.25]], "relaxed_in": "r²SCAN", "before_relaxation": {"source": "a calculated one from the Alexandria database", "space_group": "P6_3/mmc", "cell": {"a": 6.124, "c": 5.759}, "sites": [["Ca", "2c", "1/3", "2/3", 0.25], ["Cr", "2a", 0, 0, 0], ["Ge", "6h", 0.8078, 0.6156, 0.25]]}}, "values": {"formation_energy_eV_per_atom": -0.333, "energy_above_hull_meV_per_atom": 10, "cohesive_energy_eV_per_atom": 3.77, "band_gap_eV": 0.0, "states_at_fermi_level_per_eV_per_atom": 0.07, "unenhanced_sommerfeld_coefficient_mJ_per_K2_per_mol_of_atoms": 0.16, "density_g_per_cm3": 5.46, "volume_Å3_per_atom": 18.84, "magnetic_order": "antiferromagnetic", "kind_of_order_is_decided_in_this_method": true, "net_moment_μB_per_formula_unit": 0.0, "dimensions_of_bonding": 3, "is_polar": false, "nearest_neighbours_Å": {"Ge–Ge": 2.52, "Cr–Ge": 2.54, "Ca–Ge": 3.09}, "neighbours": {"Ca": "12 Ge (6 at 3.09 and 6 at 3.23 Å) [distorted anticuboctahedron]", "Cr": "6 Ge at 2.54 Å and 2 Cr at 2.88 Å", "Ge": "2 Ge at 2.52 Å, 2 Cr at 2.54 Å and 4 Ca (2 at 3.09 and 2 at 3.23 Å)"}, "shortest_distances_of_other_pairs_Å": {"Ca–Cr": 3.83}, "lowest_mixture_of_other_formulas": [{"formula": "CaCr2Ge2", "space_group": "I4/mmm", "share_of_atoms": 0.5, "formation_energy_eV_per_atom": -0.349, "structure_is_by_analogy": true}, {"formula": "CaGe2", "space_group": "R-3m", "share_of_atoms": 0.3, "formation_energy_eV_per_atom": -0.56, "structure_is_from": "the Materials Project"}, {"formula": "Ge", "share_of_atoms": 0.2}], "energy_above_that_mixture_meV_per_atom": 10}, "notes_on_the_results": {"notes": ["The formation energy is relative to fcc Ca, antiferromagnetic bcc Cr and diamond Ge.", "It has no gap, as the valence and conduction bands overlap, by at least 0.30 eV."]}, "run_times": {"relaxation_and_ground_state": ["The learned potential PET-OMat, first guess at the structure, which DFT may not use (10 atoms): 7 s on 4 vCPUs (AMD EPYC).", "r²SCAN single point, 8 runs (10 atoms): from 10 s (4×4×4 k-mesh, spin-polarised) to 25 s (576 k-points, spin-polarised) on 4 vCPUs (AMD EPYC), summing to 2.1 min.", "r²SCAN single point, 5 runs (spin-polarised): from 11 s (10 atoms, 576 k-points) to 21 s (20 atoms, 192 k-points, light settings) on 16 vCPUs (AMD EPYC), summing to 83 s.", "r²SCAN relaxation, 2 runs (10 atoms, 252 k-points, spin-polarised, 6 steps): 11 to 17 s each on 16 vCPUs (AMD EPYC).", "r²SCAN single point with band energies, 4 runs (10 atoms, 576 k-points, spin-polarised): from 10 s (bands at 9 k-points) to 41 s (bands at 549 k-points) on 16 vCPUs (AMD EPYC), summing to 92 s.", "Together these used 63 vCPU-minutes."]}}